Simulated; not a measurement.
{"formula": "SrCuF6", "space_group": "R-3m", "property": "optical response and colour of a metal", "method": {"name": "r²SCAN", "program": "dft", "known_error": "In our tests on 21 metals, its reflectance near 633 nm missed the measured one by 4 percentage points in the median, but by 19 to 28 in copper, TiN and AuAl₂, and in an earlier test by 38 in VN."}, "notes": ["The spectrum is that of independent particles, without local fields or spin–orbit coupling. The free electrons' damping isn't calculated, but taken as 0.1 eV. The transitions between bands are smeared by 0.1 eV, and their lifetimes, which would smooth peaks and dips, are left out.", "A reflectance is a flat surface's at normal incidence, and the colour is that of its mirror reflection in daylight. They and ε are means over polarisations. The film is free-standing and has that mean ε, and the sunlight is AM1.5G. The sphere is far smaller than the wavelength, and a value for a range is a mean over photon energy.", "These are the figures of the magnetic order that is given, and can change much with that order. The plasma energy and colour can be far off if the moments are false.", "The lowest plasmon is taken as the first energy at which ε₁ rises through zero with an ε₂ under 2, or under 5 if that zero is sharp. The strongest peak of energy loss can lie far higher.", "The remaining notes are on the crystal's structure and ground state.", "Without a U, r²SCAN can turn an insulating oxide or halide with moments into a metal.", "r²SCAN can give a metal moments that are too large, or that the real one lacks, and can choose the wrong order."], "caution": "The crystal's structure or ground state is in some doubt; see the notes after the results.", "structure": {"cell": {"a": 7.162, "c": 6.618}, "sites": [["Sr", "3a", 0, 0, 0], ["Cu", "3b", 0, 0, 0.5], ["F", "18h", 0.1162, 0.8838, 0.6682]], "relaxed_in": "r²SCAN", "starting_structure": "a calculated one from the Alexandria database"}, "values": {"unscreened_plasma_energy_of_free_electrons_eV": 1.7, "polarisation_of_plasmon_and_onset": "along c", "lowest_plasmon_eV": 1.07, "interband_onset_eV": null, "width_of_clear_window_above_plasmon_eV": 0.13, "reflectance_percent": {"450 nm": 20, "550 nm": 16, "633 nm": 14, "650 nm": 14}, "permittivity_at_633_nm": {"ε1": 3.6, "ε2": 2.2}, "interband_ε2": {"0.5 eV": 3.3, "0.75 eV": 0.05, "1 eV": 0.44, "1.25 eV": 0.74, "1.5 eV": 1.3, "2 eV": 2.1, "3 eV": 2.8, "5 eV": 1.8}, "colour_CIELAB": {"L*": 47, "a*": -4, "b*": -7, "C*": 8}, "sunlight_absorbed_by_an_opaque_piece_percent": 80, "daylight_through_a_10_nm_film_percent": 75, "width_of_hyperbolic_range_eV": null, "absorption_of_a_small_sphere_in_water_um2_per_um3": {"400 to 700 nm": 16, "700 to 1350 nm": 5.1}, "mean_interband_ε2_from_800_to_2500_nm": 0.68}, "ground_state": {"method": "r²SCAN", "program": "dft", "energy_above_hull_meV_per_atom": 0, "magnetic_order": "ferromagnetic", "kind_of_order_is_decided_in_this_method": false}, "notes_on_the_results": {"notes": ["The free electrons' plasma energy is 1.70 eV (1.4 across c and 2.1 along c). The plasmon is given for light polarised along c, where the crystal conducts best. With the transitions between bands, the lowest plasmon lies at 1.07 eV, where that polarisation's ε₁ rises through zero and ε₂, with the free electrons' part, is 0.91. By axis, the lowest plasmons are: 0.83 eV across c and 1.07 eV along c.", "Up to 8 eV, the mean ε₂ of the transitions between bands has local peaks of 4.1 at 2.7 eV and 4.6 at 4.2 eV. For light polarised along c, the ε₂ of the transitions between bands is already over 1 at 0.3 eV, the lowest energy that is looked at, so no onset is given. But it falls under 1 higher up. Counting only energies below 5 eV, it stays there longest from 0.59 eV, and that stretch ends at 1.20 eV. It stays under 1 from the plasmon up to 1.20 eV, which is a clear window of 0.13 eV.", "At 633 nm, depending on the polarisation, it reflects 13% across c and 16% along c, a contrast of 3 points.", "Between 0.5 and 5 eV, a small sphere of it in water absorbs with its most prominent peak at 4.44 eV, where its cross-section for each volume is 82 μm² per μm³ and ε is −1.2 + 2.6i for the polarisation that absorbs most. The sphere's plasmon needs ε₁ near −3.5 and a small ε₂.", "From 0.88 eV to 1.01 eV the crystal is hyperbolic: ε₁ is negative for one polarisation and positive for another, and in both larger in size than ε₂. The loss matters least at 0.97 eV, where ε is 1.3 + 0.67i across c and −1.5 + 0.71i along c. Its lower end is set by the positive ε₁, and just beyond it ε is 0.47 + 0.55i across c. Its upper end is set by the negative ε₁, and just beyond it ε is −0.67 + 0.80i along c.", "The order of its spins splits polarisations that the structure makes alike, so its contrast between polarisations and any hyperbolic range may owe something to that order, and aren't given as values.", "The remaining notes are on the crystal's structure and ground state.", "The crystal's relaxation moved far from the starting structure.", "The crystal's relaxation began in space group R-3 with 8 atoms in the primitive cell, and ended within 0.03 Å of the higher symmetry of space group R-3m.", "The magnetic order is undecided, since the lowest states are too close to rank with confidence."]}, "run_times": {"this_property": ["r²SCAN single point with independent-particle optics (8 atoms, 1,008 k-points, 504-point k-mesh for the optics, 74 bands, k·p interpolation between the k-points, spin-polarised): 71 s on 16 vCPUs (AMD EPYC)."]}}